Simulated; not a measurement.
{"formula": "Ca2Ir2Al", "space_group": "Immm", "property": "relaxed structure and formation energy", "method": {"name": "r²SCAN", "program": "our DFT code", "known_error": "On alloys and other crystals with few anions or none in our tests, it missed measured formation enthalpies by 0.05 eV per atom and volumes by 1.5% on average. Its competing phases and elements may have used any of our builds. Put on one zero, their energies agreed within 0.13 meV per atom in nine of ten, but about one magnetic run in fifty ended in another state."}, "notes": ["A learned potential took the relaxation's first steps, and DFT finished it. No distortion of lower symmetry was looked for, except any that an order of spins or orbitals brings, so the crystal may be unstable against one.", "The values with spin–orbit coupling rest on a further run, with no atom moved. All the others leave it out. In our tests on six compounds, our DFT code and VASP differed by 0.01 eV per atom on average in the coupling's effect on the formation energy.", "The hull is built from a list of measured and predicted phases of these elements, in the same method. Most of those were relaxed by a learned potential and then loosely by DFT, which in a few left the potential's cell as it was.", "In our tests the cohesive energies of 22 transition metals missed by 0.4 eV per atom on average, and a compound carries its elements' errors in proportion.", "The states at the Fermi level are averaged over about 0.1 eV.", "The formation energy is relative to fcc Ca, fcc Ir and fcc Al."], "caution": "Some of these results are doubtful; see the notes after them.", "values": {"formation_energy_eV_per_atom": -0.681, "energy_above_hull_meV_per_atom": 0, "cohesive_energy_eV_per_atom": 5.08, "band_gap_eV": 0.0, "states_at_fermi_level_per_eV_per_atom": 0.33, "unenhanced_sommerfeld_coefficient_mJ_per_K2_per_mol_of_atoms": 0.78, "density_g_per_cm3": 8.0, "volume_Å3_per_atom": 20.42, "magnetic_order": "none", "formation_energy_with_spin_orbit_eV_per_atom": -0.663, "band_gap_with_spin_orbit_eV": 0.0, "states_at_fermi_level_with_spin_orbit_per_eV_per_atom": 0.42, "dimensions_of_bonding": 3, "is_polar": false, "nearest_neighbours_Å": {"Ir–Al": 2.52, "Ca–Ir": 3.0}, "neighbours": {"Ca": "6 Ir (4 at 3.00 and 2 at 3.09 Å), 4 Al (2 at 3.33 and 2 at 3.39 Å) and 4 Ca at 3.57 Å", "Ir": "2 Al at 2.52 Å, 2 Ir at 2.60 and 3.09 Å and 6 Ca (4 at 3.00 and 2 at 3.09 Å)", "Al": "4 Ir at 2.52 Å and 8 Ca (4 at 3.33 and 4 at 3.39 Å) [distorted icosahedron]"}, "shortest_distances_of_other_pairs_Å": {"Al–Al": 3.97}, "lowest_mixture_of_other_formulas": [{"formula": "Ca5Ir2", "space_group": "C2/c", "share_of_atoms": 0.525, "formation_energy_eV_per_atom": -0.347, "structure_is_from": "Alexandria"}, {"formula": "IrAl", "space_group": "Pm-3m", "share_of_atoms": 0.4, "formation_energy_eV_per_atom": -1.037, "structure_is_from": "the Materials Project"}, {"formula": "CaIr2", "space_group": "P6_3/mmc", "share_of_atoms": 0.075, "formation_energy_eV_per_atom": -0.545, "structure_is_by_analogy": true}], "energy_above_that_mixture_meV_per_atom": -43}, "structure": {"cell": {"a": 3.966, "b": 5.694, "c": 9.042}, "sites": [["Ca", "4i", 0, 0, 0.2961], ["Ir", "4g", 0, 0.2717, 0], ["Al", "2b", 0, 0.5, 0.5]], "relaxed_in": "r²SCAN", "before_relaxation": {"source": "a calculated one from the Open Quantum Materials Database", "space_group": "Immm", "cell": {"a": 4, "b": 5.728, "c": 9.089}, "sites": [["Ca", "4i", 0, 0, 0.2953], ["Ir", "4g", 0, 0.2718, 0], ["Al", "2b", 0, 0.5, 0.5]]}}, "notes_on_the_results": {"notes": ["Another structure of this formula, one built by analogy with a form of Ca₂Pd₂Al, in space group C2/c, lies 3 meV per atom above the crystal, which counts as a tie, and its volume is about 2% larger.", "The relaxed crystal is itself among the listed phases, one from OQMD.", "No lower state came from starting with parallel spins."]}, "run_times": {"relaxation_and_ground_state": ["The learned potential PET-MAD, first guess at the structure, which DFT may not use (5 atoms): 13 s on 4 vCPUs (AMD EPYC).", "Our DFT code, r²SCAN single point, 5 runs (5 atoms): from 6 s (288 k-points, light settings) to 12 s (960 k-points) on 4 vCPUs (AMD EPYC), summing to 47 s.", "Our DFT code, r²SCAN relaxation (5 atoms, 384 k-points, 5 steps): 15 s on 4 vCPUs (AMD EPYC).", "Our DFT code, r²SCAN relaxation (5 atoms, 960 k-points, 4 steps): 9 s on 16 vCPUs (AMD EPYC).", "Our DFT code, r²SCAN single point with band energies (5 atoms, 480 k-points, bands at 348 k-points): 14 s on 4 vCPUs (AMD EPYC).", "Our DFT code, r²SCAN single point with density of states (5 atoms, 240 k-points, 1,920-point k-mesh for the density of states): 13 s on 4 vCPUs (AMD EPYC).", "Our DFT code, r²SCAN+SOC single point with density of states (5 atoms, 240 k-points, 1,920-point k-mesh for the density of states): 20 s on 16 vCPUs (AMD EPYC).", "Together these used 15 vCPU-minutes."]}}